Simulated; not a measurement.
{"material": "amorphous Ta₄₃Y₃₅Hf₂₂ oxide", "family": "amorphous high-κ oxides", "design": {"base": "Ta", "second": "Hf", "second_percent": 22, "third": "Y", "third_percent": 35, "fourth": null, "fourth_percent": 0, "nitrogen": 0}, "nominal_atomic_percent": {"Hf": 7.24, "O": 67.11, "Ta": 14.14, "Y": 11.51}, "method": "One cell of this glass, which learned potentials quenched from the melt and DFT then relaxed. One cell's values scatter about the glass's. Springs kept the hot anions from pairing. So fast a quench leaves more disorder than a real glass has, and the composition may really crystallise or unmix. VASP then calculated the cells in r²SCAN+rVV10 at one k-point, without spin. A cell counts as relaxed if no force is over 0.15 eV/Å. A learned potential proposes how the ions follow a strain or a field, and directions in which it slides are pinned. That can leave one cell's modulus a fifth too high. The moduli are Voigt's averages, an upper bound. Neighbours are counted within 1.32 times the cation's usual distance to its three nearest anions, and their means are over the cations. The mean bond length averages each kind of bond's median. The formation energy is from the elements' crystals and molecules, whose runs had their own cutoff and k-meshes, with no correction. The electrons' responses are plain r²SCAN's. The spectrum is of independent electrons on a finer mesh, with the empty bands raised by HSE06's shift. Tauc's line is fitted where α is 30,000 to 200,000 per cm, and no gap is given where it ends well below the cells' lowest transitions. The index is at 633 nm, from ε∞ in a finite field, with that spectrum's dispersion.", "check_against_measurements": {"summary": "Against measurements on dense films and bulk glasses of oxides and oxynitrides, this method's mean error, and its root-mean-square error in a change, were: density 1% low and 5% (45 cases); Young's modulus 18% low and 21% (29 cases); index 1% high and 3% (34 cases); dielectric constant κ 3% low and 37% (76 cases); Tauc gap 13% low and 23% (31 cases, and 1 with no value). Over amorphous materials of all sorts, they were 1% high and 2% for 50 bond lengths, and 1% high and 13% for 53 coordination numbers. No formation energy or thermal conductivity was compared.", "properties": {"density": {"bar": "met", "least_change_taken_as_resolved": "12%"}, "Young's modulus": {"bar": "missed, with an error in a change of 21% (23% among films), against a bar of 11% and 64% for predicting no change", "least_change_taken_as_resolved": "26%"}, "refractive index": {"bar": "missed, with an error in a change of 4.1% among films, against a bar of 3.5% and 19% for predicting no change", "least_change_taken_as_resolved": "7%"}, "dielectric constant κ": {"bar": "missed, with an error in a change of 37% (45% among films), against a bar of 15% and 90% for predicting no change", "least_change_taken_as_resolved": "57%"}, "Tauc gap": {"bar": "missed, with an error in a change of 23%, against a bar of 9% and 39% for predicting no change", "least_change_taken_as_resolved": "26%"}, "mean bond length": {"bar": "missed, with an error in a change of 2.7% among films, against a bar of 2% and 22% for predicting no change", "least_change_taken_as_resolved": "4%"}, "mean coordination number": {"bar": "missed, with an error in a change of 13% (15% among films), against a bar of 10% and 69% for predicting no change", "least_change_taken_as_resolved": "17%"}}}, "atoms_in_the_cell": {"Hf": 7, "O": 67, "Ta": 14, "Y": 12}, "density_g_per_cm3": 7.44, "youngs_modulus_gpa": 116.209, "mean_coordination": 6.394, "mean_bond_length_angstrom": 2.145, "formation_energy_ev_per_atom": -3.478, "static_dielectric_constant": 19.998, "refractive_index": 2.073, "tauc_gap_ev": 4.862, "bulk_modulus_gpa": 109.506, "shear_modulus_gpa": 43.914, "electronic_dielectric_constant": 4.151, "hse06_gap_between_levels_at_gamma_ev": 4.605, "failures": [], "structure_from_the_learned_potential": {"cubic_cell_side_angstrom": 11.021, "positions_angstrom": {"Hf": [[0.837, 8.134, 7.024], [7.759, 3.191, 2.853], [2.12, 8.606, 10.836], [6.806, 8.606, 3.347], [10.447, 6.282, 9.803], [1.877, 1.506, 0.268], [6.522, 9.838, 6.796]], "O": [[6.016, 3.368, 3.737], [3.026, 6.867, 0.176], [10.548, 1.766, 6.364], [3.749, 5.095, 9.199], [10.33, 7.451, 8.126], [2.578, 9.166, 6.455], [8.074, 10.088, 3.44], [1.768, 0.751, 6.144], [3.201, 10.163, 4.119], [8.47, 2.42, 5.035], [5.867, 9.362, 1.68], [5.766, 9.706, 4.853], [4.798, 10.922, 7.275], [2.075, 8.713, 1.979], [6.34, 2.511, 6.79], [4.936, 7.615, 3.821], [7.622, 7.035, 4.341], [7.486, 2.188, 9.184], [9.294, 4.726, 9.762], [9.29, 5.422, 5.66], [0.537, 10.291, 3.987], [4.566, 4.859, 1.652], [9.885, 6.331, 0.82], [8.553, 9.977, 0.236], [0.724, 1.782, 9.592], [1.793, 2.915, 7.707], [6.215, 5.557, 5.93], [3.88, 2.268, 0.329], [9.751, 3.968, 3.535], [2.425, 10.59, 0.169], [9.643, 0.826, 8.548], [8.556, 7.654, 10.138], [5.26, 0.839, 2.577], [6.811, 2.519, 1.105], [1.292, 3.25, 1.385], [4.872, 8.407, 6.906], [1.041, 5.302, 9.235], [4.755, 2.407, 8.814], [3.348, 2.008, 4.622], [2.437, 1.064, 2.343], [0.29, 1.847, 3.867], [0.781, 4.191, 5.341], [4.215, 9.149, 9.827], [3.357, 4.855, 4.002], [8.027, 0.151, 6.397], [9.079, 3.495, 7.334], [8.898, 1.452, 2.67], [10.351, 8.354, 2.532], [7.531, 5.134, 2.375], [0.708, 6.249, 3.352], [0.029, 8.001, 5.231], [7.083, 9.831, 8.697], [10.893, 1.178, 0.903], [1.856, 6.177, 6.694], [5.842, 6.825, 10.919], [3.833, 4.203, 6.797], [7.912, 7.69, 1.783], [0.096, 10.058, 7.517], [9.346, 3.463, 1.072], [5.929, 0.349, 10.771], [7.952, 8.339, 6.713], [2.023, 8.432, 8.787], [2.452, 0.21, 8.447], [2.529, 7.546, 4.506], [7.424, 5.906, 8.13], [0.085, 8.387, 10.731], [5.952, 4.29, 10.309]], "Ta": [[9.981, 3.541, 5.549], [7.808, 6.442, 6.415], [1.942, 0.801, 4.254], [4.062, 8.733, 5.135], [3.505, 9.705, 8.148], [9.408, 8.373, 0.799], [7.995, 1.922, 7.297], [4.43, 5.627, 11.002], [10.707, 2.612, 2.104], [0.963, 8.477, 3.515], [5.641, 2.183, 10.439], [1.877, 5.633, 4.693], [0.563, 0.934, 7.803], [2.338, 4.689, 7.935]], "Y": [[7.181, 0.316, 1.677], [9.399, 6.212, 3.19], [4.193, 2.717, 2.645], [5.618, 5.487, 3.774], [5.723, 4.412, 7.938], [6.346, 8.988, 10.532], [7.739, 5.51, 0.148], [9.614, 2.558, 10.044], [9.206, 9.443, 8.645], [9.472, 0.35, 4.507], [3.899, 10.383, 1.948], [3.748, 1.905, 6.862]]}}, "structure_relaxed_by_dft": {"cubic_cell_side_angstrom": 10.974, "positions_angstrom": {"Hf": [[0.823, 8.084, 6.994], [7.723, 3.173, 2.873], [2.107, 8.555, 10.781], [6.782, 8.561, 3.32], [10.381, 6.25, 9.758], [1.865, 1.501, 0.261], [6.508, 9.813, 6.762]], "O": [[5.99, 3.344, 3.765], [2.979, 6.802, 0.176], [10.464, 1.758, 6.345], [3.711, 5.055, 9.155], [10.256, 7.406, 8.073], [2.558, 9.135, 6.411], [8.056, 10.039, 3.418], [1.731, 0.753, 6.106], [3.173, 10.111, 4.072], [8.428, 2.43, 5.014], [5.857, 9.31, 1.657], [5.753, 9.675, 4.824], [4.768, 10.868, 7.218], [2.084, 8.674, 1.952], [6.312, 2.495, 6.768], [4.92, 7.59, 3.782], [7.601, 7.023, 4.351], [7.443, 2.17, 9.16], [9.219, 4.704, 9.723], [9.273, 5.412, 5.641], [0.527, 10.252, 3.97], [4.575, 4.822, 1.659], [9.849, 6.306, 0.818], [8.525, 9.952, 0.225], [0.696, 1.771, 9.556], [1.78, 2.868, 7.676], [6.187, 5.552, 5.922], [3.853, 2.261, 0.319], [9.734, 3.96, 3.525], [2.397, 10.548, 0.142], [9.577, 0.824, 8.504], [8.501, 7.623, 10.103], [5.248, 0.81, 2.587], [6.762, 2.511, 1.129], [1.284, 3.266, 1.363], [4.849, 8.366, 6.892], [1.013, 5.268, 9.174], [4.726, 2.399, 8.769], [3.354, 1.985, 4.596], [2.422, 1.059, 2.31], [0.299, 1.864, 3.862], [0.804, 4.167, 5.365], [4.174, 9.092, 9.817], [3.357, 4.812, 3.974], [8.003, 0.155, 6.341], [9.042, 3.508, 7.324], [8.872, 1.45, 2.661], [10.324, 8.324, 2.514], [7.498, 5.116, 2.41], [0.725, 6.214, 3.316], [0.028, 7.938, 5.19], [7.05, 9.832, 8.662], [10.85, 1.171, 0.91], [1.861, 6.175, 6.659], [5.799, 6.793, 10.875], [3.81, 4.191, 6.74], [7.881, 7.63, 1.782], [0.096, 10.004, 7.49], [9.281, 3.47, 1.073], [5.881, 0.33, 10.737], [7.923, 8.324, 6.697], [2.015, 8.371, 8.73], [2.438, 0.2, 8.4], [2.538, 7.506, 4.482], [7.39, 5.9, 8.12], [0.073, 8.354, 10.651], [5.923, 4.262, 10.267]], "Ta": [[9.951, 3.536, 5.533], [7.795, 6.43, 6.402], [1.933, 0.803, 4.219], [4.051, 8.714, 5.102], [3.497, 9.639, 8.108], [9.373, 8.348, 0.802], [7.983, 1.915, 7.261], [4.401, 5.58, 10.958], [10.658, 2.626, 2.099], [0.983, 8.443, 3.5], [5.623, 2.171, 10.389], [1.887, 5.607, 4.669], [0.569, 0.928, 7.771], [2.315, 4.654, 7.881]], "Y": [[7.166, 0.311, 1.666], [9.374, 6.202, 3.19], [4.197, 2.701, 2.633], [5.597, 5.46, 3.775], [5.699, 4.401, 7.897], [6.313, 8.938, 10.475], [7.694, 5.486, 0.181], [9.558, 2.554, 10.011], [9.174, 9.418, 8.641], [9.439, 0.342, 4.488], [3.899, 10.337, 1.887], [3.744, 1.892, 6.823]]}}, "run_times": ["melt and quench on the learned potential PET-MAD-S 1.6 (with VASP's single points, to correct its pressure), 6 runs (100 to 103 atoms): 3,856 to 8,103 s each on 4 vCPUs (AMD EPYC, Intel Xeon).", "r²SCAN+rVV10 relaxation in VASP, 6 runs (100 to 103 atoms): 503 to 2,068 s each on 16 vCPUs (AMD EPYC, Intel Xeon).", "r²SCAN response to a field in VASP, 4 runs (100 to 103 atoms): 1,007 to 2,556 s each on 16 vCPUs (AMD EPYC, Intel Xeon).", "r²SCAN+rVV10 force constants in VASP, 4 runs (100 to 103 atoms): 509 to 811 s each on 16 vCPUs (AMD EPYC, Intel Xeon).", "r²SCAN+rVV10 elastic constants in VASP, 6 runs (100 to 103 atoms): 824 to 1,375 s each on 16 vCPUs (AMD EPYC, Intel Xeon).", "HSE06 levels in VASP, 4 runs (100 to 103 atoms): 391 to 502 s each on 16 vCPUs (AMD EPYC, Intel Xeon).", "r²SCAN optical spectrum in VASP, 4 runs (100 to 103 atoms): 721 to 1,151 s each on 16 vCPUs (AMD EPYC, Intel Xeon)."]}